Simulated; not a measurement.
{"formula": "Na4MnO4", "space_group": "P-1", "property": "band gap", "method": {"name": "HSE06, without phonons or spin–orbit coupling", "program": "dft", "known_error": "In our tests on 44 magnetic insulators of 3d metals, HSE06 missed the measured gap, mostly an edge of absorption, by 0.7 eV on average, and was usually too wide."}, "notes": ["The least direct gap is taken within one spin.", "Coordinates of k are in the reciprocal axes of the conventional cell.", "The remaining notes are on the crystal's structure and ground state.", "r²SCAN+U can choose the wrong magnetic order, or give one to a crystal that really has none."], "caution": "The crystal's structure or ground state is in some doubt; see the notes after the results.", "structure": {"cell": {"a": 5.562, "b": 5.796, "c": 8.515, "alpha": 88.03, "beta": 70.96, "gamma": 67.78}, "sites": [["Na", "2i", 0.0501, 0.2251, 0.4342], ["Na", "2i", 0.2129, 0.2511, 0.024], ["Na", "2i", 0.2506, 0.734, 0.1722], ["Na", "2i", 0.4316, 0.2674, 0.6137], ["Mn", "2i", 0.3951, 0.7833, 0.7544], ["O", "2i", 0.1931, 0.9912, 0.6435], ["O", "2i", 0.2545, 0.6089, 0.9114], ["O", "2i", 0.3247, 0.4708, 0.3819], ["O", "2i", 0.4485, 0.0207, 0.1989]], "relaxed_in": "r²SCAN+U (U = 1.7 eV on Mn)", "starting_structure": "a calculated one from the Materials Project"}, "values": {"band_gap_eV": 2.38, "gap_type": "indirect", "valence_top_at": "Γ", "conduction_bottom_at": "zone-boundary point k = (0.5, 0, 0)", "least_direct_gap_eV": 2.53, "least_direct_gap_at": "zone-boundary point k = (0.5, 0, 0)", "sizes_of_the_largest_moments_within_atomic_spheres_μB": {"Mn": 2.38}}, "ground_state": {"method": "r²SCAN+U", "program": "dft", "energy_above_hull_meV_per_atom": 27, "band_gap_eV": 1.02, "magnetic_order": "ferromagnetic", "kind_of_order_is_decided_in_this_method": false}, "notes_on_the_results": {"notes": ["Both edges belong to the majority spin.", "The remaining notes are on the crystal's structure and ground state.", "The magnetic order is undecided, since the lowest states are too close to rank with confidence.", "The gap depends on the order: in r²SCAN+U and on the same k-points, another state, with opposed spins and no net moment, has a gap that is 0.20 eV wider."]}, "run_times": {"this_property": ["HSE06 single point with band energies (18 atoms, 32 k-points, bands at 1 k-point, spin-polarised): 80 s on 16 vCPUs (Intel Xeon)."]}}